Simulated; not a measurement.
{"property": "formation energy and charge levels of a defect in a 2D semiconductor or insulator", "host": "monolayer SnSe (puckered)", "formula": "SnSe", "defect": "Ge on a site of Se", "symbol": "Ge_Se", "series": ["Atoms on a site of Se, in monolayer SnSe, with what is put in changing", "Monolayers with Ge on the site of an anion, with the host changing"], "method": "Plane-wave PAW DFT in our DFT code, on a free-standing monolayer that repeats only in its plane, with no symmetry and no vibrations. r²SCAN+rVV10 made 83 rough relaxations in a cell of 48 sites at one k-point, from different sites, remade bonds, random moves and net spins, and from the lowest neutral shapes among 120 relaxations in a learned potential. The search had no starts from the learned potential PET-MAD. In 3,051 other cases its starts gave a neutral form over 0.1 eV (4% of a typical gap) below the other first starts' in 1.0%, and such a form of another defect in 2.4%. That test covered only neutral states. r²SCAN+rVV10 relaxed the lowest few at each charge in the main cell of 100 sites at Γ, and HSE06, which has no dispersion here, relaxed the lowest few of those, and each charge's shape at the next. r²SCAN+rVV10 also tried HSE06's lowest. rev-vdW-DF2 relaxed only r²SCAN+rVV10's lowest, or failing that HSE06's. Each of these three functionals has its own lattice, which is held. Forces were brought under 0.025 eV/Å. The charges from −2 to +2 were tried. The screened hybrid is a single point on HSE06's structure. It is r²SCAN with a share of exact exchange that follows the sheet's calculated screening, from 7% at short range to 100% at long range. Spin–orbit coupling is only in the values that name it, which are single points with any moment along the normal. Each listed charge's lowest state in the main cell was tested by our DFT code's search for lower electronic states. A charged cell is corrected to a lone defect by our own form of the dielectric-slab correction (after Komsa and others, Phys. Rev. X 4, 031044), with r²SCAN+rVV10's static polarisabilities and the far atoms' potentials.", "lab_check_and_known_error": "This kind missed its lab check for levels, sites and ionisation energies, and passed it for the type of doping. The levels were measured by tunnelling in Mo and W dichalcogenides on substrates, while these sheets are free, and are themselves uncertain by 0.1 to 0.35 eV. With spin–orbit shifts added, HSE06's one-electron levels missed 21 measured depths by 0.30 eV on average (14% of the gap, against a mark of 10%), mostly by being shallower, and ordered 87% of clearly different pairs rightly. Its charge transition levels missed 12 by 0.29 eV (15%), the screened hybrid's by 0.27 (14%), and both ordered only 55% rightly. HSE06 had the measured type of doping in 24 of 26 cases, and the site, shape or spin in 10 of 14, some of them measured on thicker crystals, and two hosts' ionisation energies missed by 3% on average. Before doubtful measurements were set aside those were 25 of 29, 10 of 15 and, for three hosts, 6%. No formation energy was checked against a measurement. In r²SCAN+rVV10, and mostly in Mo and W dichalcogenides, a cell about twice as large moved formation energies and levels by 0.02 eV on average (under 1% of the mean energy or gap), though a shallow carrier's can move by 0.2. In that functional VASP repeated 49 formation energies to 0.02 eV on average (0.7% of their mean size), and 99 levels to under 0.01 eV (0.3% of the gap). In 59 cases from across this kind, a search with three times the starts found an HSE06 state that was over 0.1 eV lower (4% of a typical gap) at 10 of 195 charges, by up to 0.85 eV, though at none in a Mo or W dichalcogenide.", "definitions": "A defect counts as named while its guests stay near their sites and no other atom leaves its own by most of a bond. Other defects of the same atoms, such as swaps, weren't searched in full. Charge transition levels are thermodynamic, between the lowest shapes and spins found at each charge, and include the weakly screened energy of charging a sheet in vacuum. Of the band gaps, only the screened hybrid's and G₀W₀'s have that energy too, so a level just beyond another method's edge (a negative depth) can be inside a free sheet's gap. The screened hybrid's depths can be a few tenths of an eV too large, as its gap is mostly wider than G₀W₀'s and lacks spin–orbit coupling. A substrate or a dielectric would narrow the gap, and make donors and acceptors shallower. A carrier spreads over the cell if its mean weight on the outer half of the atoms is over 60% of that on all. A charge that is only such a carrier isn't counted, and a method that doesn't hold a charge has no value for its levels. A defect that is positive at mid-gap acts as a donor, and one that is negative as an acceptor, while a neutral one may still be a deep trap. There two charges are given where a level lies within 0.1 eV, and a neutral defect's spread carrier counts as given up. The screening length is 2π times the in-plane polarisability. One-electron levels are Kohn–Sham eigenvalues above that method's valence band, aligned by the far atoms with no charge correction. They're among the ten bands on either side of the last filled one, less those that spread over the cell. Without spin or spin–orbit coupling each holds two electrons. HSE06's solid reservoirs have r²SCAN+rVV10's cells, which are scaled to its own minimum unless they hold layers, chains or molecules. In a limit that is rich in one of the host's elements, the monolayer sets the other's, and no further compound is considered. A method in which the monolayer is unstable against its elements has no such limits. Heights count from the bent sheet, and nearest atoms are in Å from the defect's middle, with z along the normal. Moments are Hirshfeld's. A small v is a vacancy.", "notes": ["Ge_Se(+2) fits the model of its charge poorly, so its correction is less sure.", "Ge_Se(0) is counted, in r²SCAN+rVV10 and the runs that start from it, with another shape. There: One Ge lies 0.29 Å inwards from a site of Se, with 4 Sn at 2.73, 2.76 (×2) and 3.05 Å. The sheet bends by 0.3 Å across the cell.", "Ge_Se(0) ended with another shape in rev-vdW-DF2 than it started with."], "host_values": {"lattice_constants_Å": {"HSE06": [4.196, 4.51], "r²SCAN+rVV10": [4.168, 4.492], "rev-vdW-DF2": [4.267, 4.393]}, "bonds_in_HSE06_Å": {"Sn–Se": [2.69, 2.82]}, "band_gap_eV": {"HSE06": 1.6, "screened hybrid": 2.19, "r²SCAN+rVV10": 1.39, "rev-vdW-DF2": 1.01, "r²SCAN+rVV10 with spin–orbit coupling": 1.3, "G₀W₀ from r²SCAN, on HSE06's structure": 2.22}, "valence_band_from_the_vacuum_eV": {"HSE06": -4.77, "screened hybrid": -5.08, "r²SCAN+rVV10": -4.65, "rev-vdW-DF2": -4.53, "r²SCAN+rVV10 with spin–orbit coupling": -4.64}, "static_screening_length_in_r²SCAN+rVV10_Å": 116.7, "carriers_trapped_by_the_perfect_sheet": {"about": "In the same cells and methods, the sheet with no defect was searched for a pair of holes or of electrons that traps itself, from joined atoms and broken bonds, and in HSE06 for a single carrier, from a few distortions. A positive depth means that they are lower trapped than in the band, and a negative one that the state is metastable. No barrier to trapping was calculated, and none of this was checked against a measurement.", "states": [{"carriers": "two electrons", "structure_in_HSE06": "Of the host's atoms, these have drawn together: Se–Sn from 3.37 to 2.87 Å, Se–Sn from 3.37 to 2.95 Å and Sn–Sn from 4.20 to 3.13 Å. Of the host's atoms, these have drawn apart: Se–Sn from 2.82 to 3.43 Å (×2). The sheet bends by 0.4 Å across the cell.", "transition": "(0/-2)", "below_the_conduction_band_eV": {"HSE06": -0.22, "screened hybrid": 0.1, "r²SCAN+rVV10": -0.31}}]}, "formation_energy_eV_per_formula_unit": {"HSE06": -0.79, "r²SCAN+rVV10": -0.65, "rev-vdW-DF2": -0.69}}, "formation_energy_when_neutral_eV": {"caution": "Some of these results are doubtful; see the notes after them.", "from diamond-structure Ge and solid Se (P3_121)": {"HSE06": 2.59, "r²SCAN+rVV10": 2.57, "rev-vdW-DF2": 2.27}, "on the two limits": "They are lower bounds, since a guest's own compounds with the host's elements may form first, which can raise them by several eV.", "Sn-rich, with Ge from diamond-structure Ge": {"HSE06": 1.8, "r²SCAN+rVV10": 1.92, "rev-vdW-DF2": 1.58}, "Se-rich, with Ge from diamond-structure Ge": {"HSE06": 2.59, "r²SCAN+rVV10": 2.57, "rev-vdW-DF2": 2.27}, "notes_on_the_results": {"caution": ["At the charge 0, r²SCAN+rVV10 has another shape or spin than HSE06, and rev-vdW-DF2 starts from that."]}}, "charge_with_the_Fermi_level_at_mid_gap": {"HSE06": "0 or -1", "screened hybrid": "0 or -1", "r²SCAN+rVV10": "0 or -1", "rev-vdW-DF2": "0"}, "charges_stable_within_the_gap": {"HSE06": [2, 0, -1, -2], "screened hybrid": [2, 0, -1, -2]}, "charge_transition_levels": [{"transition": "(+2/+1)", "from_the_vacuum_eV": {"HSE06": -4.4, "screened hybrid": -4.48, "r²SCAN+rVV10": -4.56, "rev-vdW-DF2": -4.48, "r²SCAN+rVV10 with spin–orbit coupling": -4.57}, "above_the_valence_band_eV": {"HSE06": 0.37, "screened hybrid": 0.61, "r²SCAN+rVV10": 0.09, "rev-vdW-DF2": 0.05, "r²SCAN+rVV10 with spin–orbit coupling": 0.07}, "below_the_conduction_band_eV": {"HSE06": 1.23, "screened hybrid": 1.59, "r²SCAN+rVV10": 1.29, "rev-vdW-DF2": 0.96, "r²SCAN+rVV10 with spin–orbit coupling": 1.23}, "notes_on_the_results": {"caution": ["In HSE06 the charge +1 is never the lowest (negative U)."]}}, {"transition": "(+1/0)", "from_the_vacuum_eV": {"HSE06": -4.47, "screened hybrid": -4.5, "r²SCAN+rVV10": -4.51, "rev-vdW-DF2": -4.47, "r²SCAN+rVV10 with spin–orbit coupling": -4.52}, "above_the_valence_band_eV": {"HSE06": 0.31, "screened hybrid": 0.58, "r²SCAN+rVV10": 0.15, "rev-vdW-DF2": 0.06, "r²SCAN+rVV10 with spin–orbit coupling": 0.12}, "below_the_conduction_band_eV": {"HSE06": 1.29, "screened hybrid": 1.61, "r²SCAN+rVV10": 1.24, "rev-vdW-DF2": 0.95, "r²SCAN+rVV10 with spin–orbit coupling": 1.18}, "notes_on_the_results": {"caution": ["At the charge 0, r²SCAN+rVV10 has another shape or spin than HSE06, and rev-vdW-DF2 starts from that. In HSE06 the charge +1 is never the lowest (negative U)."]}}, {"transition": "(0/-1)", "caution": "Some of these results are doubtful; see the notes after them.", "from_the_vacuum_eV": {"HSE06": -3.91, "screened hybrid": -4.05, "r²SCAN+rVV10": -4.0, "rev-vdW-DF2": -3.91, "r²SCAN+rVV10 with spin–orbit coupling": -4.01}, "above_the_valence_band_eV": {"HSE06": 0.87, "screened hybrid": 1.03, "r²SCAN+rVV10": 0.65, "rev-vdW-DF2": 0.62, "r²SCAN+rVV10 with spin–orbit coupling": 0.64}, "below_the_conduction_band_eV": {"HSE06": 0.73, "screened hybrid": 1.16, "r²SCAN+rVV10": 0.73, "rev-vdW-DF2": 0.39, "r²SCAN+rVV10 with spin–orbit coupling": 0.66}, "notes_on_the_results": {"caution": ["At the charge 0, r²SCAN+rVV10 has another shape or spin than HSE06, and rev-vdW-DF2 starts from that."]}}, {"transition": "(-1/-2)", "from_the_vacuum_eV": {"HSE06": -3.53, "screened hybrid": -3.58, "r²SCAN+rVV10": -3.54, "rev-vdW-DF2": -3.6, "r²SCAN+rVV10 with spin–orbit coupling": -3.56}, "above_the_valence_band_eV": {"HSE06": 1.24, "screened hybrid": 1.5, "r²SCAN+rVV10": 1.11, "rev-vdW-DF2": 0.93, "r²SCAN+rVV10 with spin–orbit coupling": 1.09}, "below_the_conduction_band_eV": {"HSE06": 0.36, "screened hybrid": 0.69, "r²SCAN+rVV10": 0.27, "rev-vdW-DF2": 0.08, "r²SCAN+rVV10 with spin–orbit coupling": 0.21}}, {"transition": "(+2/0)", "caution": "Some of these results are doubtful; see the notes after them.", "from_the_vacuum_eV": {"HSE06": -4.43, "screened hybrid": -4.49, "r²SCAN+rVV10": -4.53, "rev-vdW-DF2": -4.48, "r²SCAN+rVV10 with spin–orbit coupling": -4.55}, "above_the_valence_band_eV": {"HSE06": 0.34, "screened hybrid": 0.59, "r²SCAN+rVV10": 0.12, "rev-vdW-DF2": 0.06, "r²SCAN+rVV10 with spin–orbit coupling": 0.1}, "below_the_conduction_band_eV": {"HSE06": 1.26, "screened hybrid": 1.6, "r²SCAN+rVV10": 1.27, "rev-vdW-DF2": 0.95, "r²SCAN+rVV10 with spin–orbit coupling": 1.2}, "notes_on_the_results": {"caution": ["At the charge 0, r²SCAN+rVV10 has another shape or spin than HSE06, and rev-vdW-DF2 starts from that."]}}], "agreement_of_the_methods": "HSE06, r²SCAN+rVV10 and rev-vdW-DF2 agree on the sign of the formation energy from the elements, and span 0.32 eV, or 12% of the largest. HSE06, screened hybrid, r²SCAN+rVV10 and rev-vdW-DF2 agree on its charge at mid-gap, though a level lies close to there. From the vacuum, the 4 functionals' (+2/+1) levels span 0.16 eV, or 10% of HSE06's gap. From the vacuum, the 4 functionals' (+1/0) levels span 0.04 eV, or 3% of HSE06's gap. From the vacuum, the 4 functionals' (0/-1) levels span 0.14 eV, or 9% of HSE06's gap. From the vacuum, the 4 functionals' (-1/-2) levels span 0.07 eV, or 4% of HSE06's gap. From the vacuum, the 4 functionals' (+2/0) levels span 0.10 eV, or 6% of HSE06's gap.", "states": [{"charge": 2, "method": "HSE06", "net_spin_μB": 0, "structure": "One Sn lies 1.04 Å outwards and 0.97 Å sideways from a site of Sn, with 1 Ge at 2.71 Å and 2 Se at 2.73 and 2.80 Å. From it, that site's other neighbours are 1 Se at 3.84 Å. One Ge lies 1.03 Å inwards and 0.90 Å sideways from a site of Sn, with 2 Se at 2.49 and 2.59 Å and 2 Sn at 2.71 and 2.83 Å. A site of Se is empty, and around it Sn–Sn is 4.52 Å, against 4.20 Å in the perfect sheet. Those two sites are 2.70 Å apart. Of the host's atoms, these have drawn together: Se–Sn from 3.37 to 2.81 Å. The sheet bends by 0.2 Å across the cell.", "Bader_charges_e": ["Sn +0.75", "Ge +0.13"], "one_electron_levels_in_the_gap_eV": {"HSE06": [], "r²SCAN+rVV10 with spin–orbit coupling": []}, "charge_correction_eV": 1.72, "nearest_atoms": ["Sn 0.87 0.09 -2.58", "Ge -0.83 0.11 -0.47", "Se -2.17 -1.85 -1.25", "Se -2.11 2.20 -1.31", "Se 2.25 -1.99 -1.47", "Sn -2.16 1.77 1.39", "Se 2.05 2.35 -1.39", "Sn 2.34 2.18 1.29", "Sn 2.05 -2.40 1.21", "Sn -2.18 -2.51 1.40", "Sn 4.43 -0.21 -1.60", "Sn -4.44 -0.20 -1.49", "Se -4.34 0.13 1.21"], "next_states_found": [{"higher_by_eV": {"HSE06": 0.07}, "net_spin_μB": 0, "structure": "One Sn lies 1.05 Å outwards and 0.68 Å sideways from a site of Sn, with 1 Ge at 2.73 Å and 2 Se at 2.75 Å. One Ge lies 0.98 Å inwards and 1.12 Å sideways from a site of Sn, with 2 Se at 2.51 and 2.58 Å and 2 Sn at 2.73 and 2.85 Å. A site of Se is empty, and around it Sn–Sn is 4.37 Å, against 4.20 Å in the perfect sheet. Those two sites are 2.70 Å apart. Of the host's atoms, these have drawn together: Se–Sn from 3.37 to 2.80 Å and Se–Sn from 3.37 to 2.85 Å. Of the host's atoms, these have drawn apart: Se–Sn from 2.82 to 3.51 Å. The sheet bends by 0.2 Å across the cell."}, {"higher_by_eV": {"HSE06": 0.21}, "net_spin_μB": 0, "structure": "One Ge lies 0.32 Å inwards and 0.41 Å sideways from a site of Se, with 1 Se at 2.55 Å and 3 Sn at 2.78, 2.82 and 2.84 Å. Of the host's atoms, these have drawn together: Se–Sn from 3.37 to 2.68 Å, Se–Sn from 3.37 to 2.89 Å and Se–Sn from 3.37 to 2.90 Å. Of the host's atoms, these have drawn apart: Se–Sn from 2.82 to 3.78 Å and Se–Sn from 2.82 to 3.91 Å. The sheet bends by 0.3 Å across the cell."}]}, {"charge": 1, "method": "HSE06", "net_spin_μB": 1, "structure": "One Ge lies 0.40 Å inwards and 0.39 Å sideways from a site of Se, with 1 Se at 2.58 Å and 3 Sn at 2.77, 2.80 and 2.83 Å. Of the host's atoms, these have drawn together: Se–Sn from 3.37 to 2.91 Å. Of the host's atoms, these have drawn apart: Se–Sn from 2.82 to 3.71 Å. The sheet bends by 0.3 Å across the cell.", "largest_moments_μB": ["Sn 0.28", "Ge 0.24"], "Bader_charges_e": ["Ge -0.19"], "one_electron_levels_in_the_gap_eV": {"HSE06": ["0.18: up, filled, 47% on Se, 41% on Sn, 12% on Ge", "0.81: down, empty, 48% on Sn, 31% on Se, 21% on Ge"], "r²SCAN+rVV10 with spin–orbit coupling": ["0.55: empty"]}, "charge_correction_eV": 0.43, "nearest_atoms": ["Ge 0.00 0.00 0.77", "Se 1.36 1.62 -0.71", "Sn -2.32 1.60 1.03", "Sn 1.97 1.55 1.93", "Sn -0.36 -0.82 -1.88", "Sn 1.72 -2.83 1.21", "Sn -2.37 -2.87 1.13", "Se 1.83 -2.52 -1.46", "Se -2.43 2.15 -1.55", "Se 3.95 -0.27 1.33", "Se -4.41 -0.20 1.04"], "next_states_found": [{"higher_by_eV": {"HSE06": 0.05}, "net_spin_μB": 1, "structure": "One Ge lies 0.76 Å inwards and 0.68 Å sideways from a site of Se, with 1 Se at 2.55 Å and 3 Sn at 2.73, 2.81 and 3.05 Å. From it, that site's other neighbours are 1 Sn at 3.75 Å. Of the host's atoms, these have drawn together: Se–Sn from 3.37 to 2.83 Å and Se–Sn from 3.37 to 2.84 Å. Of the host's atoms, these have drawn apart: Se–Sn from 2.82 to 3.35 Å and Se–Sn from 2.82 to 3.37 Å. The sheet bends by 0.3 Å across the cell."}, {"higher_by_eV": {"HSE06": 0.1}, "net_spin_μB": 1, "structure": "One Ge lies 0.43 Å inwards and 0.55 Å sideways from a site of Se, with 1 Se at 2.59 Å and 3 Sn at 2.82, 2.85 and 3.06 Å. From it, that site's other neighbours are 1 Sn at 3.12 Å. Around a taken site of Se, Sn–Sn has closed from 4.20 to 3.65 Å. Of the host's atoms, these have drawn together: Se–Sn from 3.37 to 2.92 Å. The sheet bends by 0.3 Å across the cell."}]}, {"charge": 0, "method": "HSE06", "net_spin_μB": 0, "structure": "One Ge lies 0.37 Å inwards and 0.26 Å sideways from a site of Se, with 1 Se at 2.64 Å and 3 Sn at 2.73, 2.76 and 2.81 Å. Of the host's atoms, these have drawn together: Se–Sn from 3.37 to 2.93 Å. Of the host's atoms, these have drawn apart: Se–Sn from 2.82 to 3.71 Å. The sheet bends by 0.3 Å across the cell.", "Bader_charges_e": ["Ge -0.36"], "one_electron_levels_in_the_gap_eV": {"HSE06": ["0.20: filled, 45% on Sn, 39% on Se, 17% on Ge"], "r²SCAN+rVV10 with spin–orbit coupling": ["0.02 (×2): filled", "0.07 (×2): filled", "0.70 (×2): empty"]}, "nearest_atoms": ["Ge 0.00 0.00 0.80", "Se 1.46 1.63 -0.67", "Sn -2.19 1.64 1.43", "Sn 2.03 1.40 1.97", "Sn -0.17 -0.79 -1.83", "Sn 1.81 -2.67 1.15", "Sn -2.22 -2.77 1.09", "Se -2.33 2.16 -1.22", "Se 2.02 -2.50 -1.51", "Se 4.11 -0.30 1.29", "Se -4.33 -0.25 1.10"], "next_states_found": [{"higher_by_eV": {"HSE06": 0.06}, "net_spin_μB": 0, "structure": "One Ge lies 0.36 Å inwards and 0.08 Å sideways from a site of Se, with 3 Sn at 2.74 and 2.77 (×2) Å. The sheet bends by 0.3 Å across the cell."}, {"higher_by_eV": {"HSE06": 0.27}, "net_spin_μB": 2, "structure": "One Ge lies 0.06 Å inwards and 0.18 Å sideways from a site of Se, with 4 Sn at 2.75, 2.79 (×2) and 3.09 Å. The sheet bends by 0.1 Å across the cell."}]}, {"charge": -1, "method": "HSE06", "net_spin_μB": 1, "structure": "One Ge lies 0.17 Å inwards and 0.09 Å sideways from a site of Se, with 5 Sn at 2.70, 2.77 (×2) and 3.01 (×2) Å. The sheet bends by 0.2 Å across the cell.", "largest_moments_μB": ["Ge 0.33", "Sn 0.24", "Sn 0.08", "Sn 0.08"], "Bader_charges_e": ["Ge -0.64"], "one_electron_levels_in_the_gap_eV": {"HSE06": ["0.31: up, filled, 41% on Sn, 39% on Se, 20% on Ge", "0.05: down, filled, 50% on Sn, 29% on Se, 21% on Ge", "0.17: down, filled, 45% on Se, 43% on Sn, 12% on Ge", "1.07: down, empty, 48% on Sn, 28% on Ge, 24% on Se"], "r²SCAN+rVV10 with spin–orbit coupling": ["0.03: filled", "0.09: filled", "0.16: filled", "0.29: filled", "0.79: empty"]}, "charge_correction_eV": 0.44, "nearest_atoms": ["Ge 0.00 0.00 1.06", "Sn 2.06 1.76 1.62", "Sn -2.06 1.76 1.62", "Sn 0.00 -0.43 -1.61", "Sn 1.90 -2.33 1.24", "Sn -1.90 -2.33 1.24", "Se 2.09 2.31 -1.03", "Se -2.09 2.31 -1.04", "Se 2.14 -2.21 -1.42", "Se -2.14 -2.21 -1.42"], "next_states_found": [{"higher_by_eV": {"HSE06": 0.2}, "net_spin_μB": 1, "structure": "One Ge lies 0.55 Å outwards and 0.27 Å sideways from a site of Se, with 5 Sn at 2.79 (×2), 2.85, 2.97 and 3.01 Å. Around a taken site of Se, Sn–Sn has closed from 4.20 to 3.62 Å."}]}, {"charge": -2, "method": "HSE06", "net_spin_μB": 0, "structure": "One Ge lies 0.44 Å inwards and 0.19 Å sideways from a site of Se, with 5 Sn at 2.68, 2.77 (×2) and 2.89 (×2) Å. Of the host's atoms, these have drawn apart: Se–Sn from 2.82 to 3.39 Å and Se–Sn from 2.82 to 3.40 Å.", "Bader_charges_e": ["Ge -0.72"], "one_electron_levels_in_the_gap_eV": {"HSE06": ["0.04: filled, 50% on Sn, 29% on Se, 21% on Ge", "0.21: filled, 44% on Se, 43% on Sn, 13% on Ge", "0.38: filled, 55% on Sn, 25% on Se, 20% on Ge"], "r²SCAN+rVV10 with spin–orbit coupling": ["0.02 (×2): filled", "0.38 (×2): filled"]}, "charge_correction_eV": 1.79, "nearest_atoms": ["Ge 0.00 0.00 0.85", "Sn 1.99 1.77 1.61", "Sn -1.99 1.77 1.61", "Sn 0.00 -0.35 -1.80", "Sn -1.81 -2.15 1.53", "Sn 1.81 -2.15 1.53", "Se -2.14 -2.14 -1.15", "Se 2.14 -2.14 -1.15", "Se -2.10 2.37 -1.03", "Se 2.10 2.37 -1.03"], "next_states_found": [{"higher_by_eV": {"HSE06": 0.01}, "net_spin_μB": 0, "structure": "One Ge lies 0.52 Å outwards and 0.23 Å sideways from a site of Se, with 5 Sn at 2.77, 2.79 (×2) and 2.90 (×2) Å. Of the host's atoms, these have drawn apart: Se–Sn from 2.82 to 3.29 Å (×2)."}]}], "lowest_neutral_shapes_of_the_search": [{"method": "r²SCAN+rVV10, roughly, in the small cell", "above_the_lowest_eV": 0.0, "net_spin_μB": 0, "structure": "One Ge lies 0.44 Å inwards and 0.29 Å sideways from a site of Se, with 1 Se at 2.63 Å and 3 Sn at 2.72, 2.74 and 2.81 Å. Of the host's atoms, these have drawn together: Se–Sn from 3.36 to 2.96 Å. Of the host's atoms, these have drawn apart: Se–Sn from 2.81 to 3.56 Å. The sheet bends by 0.2 Å across the cell."}, {"method": "r²SCAN+rVV10, roughly, in the small cell", "above_the_lowest_eV": 0.03, "net_spin_μB": 0, "structure": "One Ge lies 0.40 Å inwards and 0.21 Å sideways from a site of Se, with 3 Sn at 2.74 (×2) and 2.81 Å. The sheet bends by 0.3 Å across the cell."}, {"method": "r²SCAN+rVV10, roughly, in the small cell", "above_the_lowest_eV": 0.04, "net_spin_μB": 0, "structure": "One Ge lies 0.35 Å inwards and 0.10 Å sideways from a site of Se, with 3 Sn at 2.73, 2.77 and 2.79 Å. The sheet bends by 0.3 Å across the cell."}, {"method": "r²SCAN+rVV10, roughly, in the small cell", "above_the_lowest_eV": 0.08, "net_spin_μB": 0, "structure": "One Ge lies 0.32 Å inwards and 0.55 Å sideways from a site of Se, with 1 Se at 2.64 Å and 5 Sn at 2.79 (×2), 2.93 and 3.02 (×2) Å. Around a taken site of Se, Sn–Sn has closed from 4.23 to 3.57 Å. Of the host's atoms, these have drawn together: Se–Sn from 3.36 to 2.93 Å. Of the host's atoms, these have drawn apart: Se–Sn from 2.81 to 3.38 Å. The sheet bends by 0.2 Å across the cell."}], "run_times": ["r²SCAN+rVV10 single point in our DFT code (48 atoms): 23 s on 4 vCPUs (AMD EPYC).", "r²SCAN+rVV10 rough relaxations of the search, up to eight in turn, in our DFT code, 17 runs (48 atoms): 101 to 1,909 s each on 4 vCPUs (AMD EPYC 9755).", "relaxations with a learned potential, and not DFT (48 atoms): 5 s on one shared H100.", "r²SCAN+rVV10 single point in our DFT code, 7 runs (100 atoms): 43 to 229 s each on 16 vCPUs (AMD EPYC, AMD EPYC 9755, Intel Xeon Platinum 8488C).", "r²SCAN+rVV10 relaxation in our DFT code, 13 runs (100 atoms): 214 to 677 s each on 16 vCPUs (AMD EPYC 9755).", "HSE06 single point in our DFT code (100 atoms): 12 s on one H200.", "HSE06 relaxation in our DFT code, 22 runs (100 atoms): 15 to 62 s each on one H100.", "HSE06 search for a lower electronic state in our DFT code, 9 runs (100 atoms): 32 to 52 s each on one H100.", "r²SCAN+rVV10 search for a lower electronic state in our DFT code, 9 runs (100 atoms): 297 to 521 s each on 16 vCPUs (AMD EPYC 9755, Intel Xeon Platinum 8488C).", "screened hybrid single point in our DFT code (100 atoms): 36 s on one H200.", "screened hybrid single point with a search for a lower electronic state in our DFT code, 5 runs (100 atoms): 47 to 115 s each on one H100.", "rev-vdW-DF2 single point in our DFT code (100 atoms): 33 s on 16 vCPUs (AMD EPYC).", "rev-vdW-DF2 relaxation with a search for a lower electronic state in our DFT code, 5 runs (100 atoms): 190 to 510 s each on 16 vCPUs (AMD EPYC 9755).", "r²SCAN+rVV10 spin–orbit single point in our DFT code (100 atoms): 15 s on one H200.", "r²SCAN+rVV10 spin–orbit single point with a search for a lower electronic state in our DFT code, 5 runs (100 atoms): 13 to 34 s each on one H100."]}